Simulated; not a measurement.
{"formula": "Tl5UTe5", "space_group": "P-1", "property": "Bader charges", "method": {"name": "r²SCAN+rVV10, with Bader's analysis of the density", "program": "our DFT code", "known_error": "In our tests on over 100 crystals, our DFT code's and VASP's mean charges of an element differed by 0.01 e in the median, and by about 0.3 e at most, in perchlorates, where our DFT code's match a calculation with all the electrons."}, "notes": ["Sites are numbered by element in the order of the structure's list, and are given only where an element's atoms differ by 0.05 e or more.", "A Bader charge is not an oxidation state: in a salt it's usually smaller, and in an alloy it also counts how the atoms share the space.", "Our own script averages the atoms' charges, and gives any maximum of the density on a bond between two like atoms of a non-metal or metalloid to those atoms.", "The values leave out spin–orbit coupling.", "The remaining notes are on the crystal's structure and ground state.", "A partly filled 5f shell has several states in r²SCAN, and a calculation can end in one that is up to 0.1 eV per atom above the lowest, with another gap and another ranking of the magnetic orders. An order of the 5f electrons can distort a crystal far more here than it really does: in our tests it strained a cubic one by 3.5%.", "The ground state's moments on uranium are the spins alone, without the orbital moments that spin–orbit coupling brings. The real moments on uranium, and their order, may be quite different, or they may vanish.", "r²SCAN+rVV10 can choose the wrong magnetic order, or give one to a crystal that really has none."], "caution": "The crystal's structure or ground state is in some doubt; see the notes after the results.", "values": {"mean_charges_e": {"Tl": 0.43, "U": 1.72, "Te": -0.77}, "charges_of_unlike_sites_e": {"Te1": -0.86, "Te2": -0.75, "Te3": -0.75}, "mean_basin_volumes_Å3": {"Tl": 35.1, "U": 23.0, "Te": 41.2}}, "structure": {"cell": {"a": 6.444, "b": 7.953, "c": 9.417, "alpha": 107.37, "beta": 97.39, "gamma": 113.05}, "sites": [["Tl", "1a", 0, 0, 0], ["Tl", "2i", 0.2577, 0.6078, 0.1839], ["Tl", "2i", 0.3862, 0.7081, 0.7137], ["U", "1b", 0, 0, 0.5], ["Te", "1f", 0.5, 0, 0.5], ["Te", "2i", 0.1427, 0.3257, 0.3833], ["Te", "2i", 0.2007, 0.2978, 0.8168]], "relaxed_in": "r²SCAN+rVV10", "starting_structure": "a calculated one from the Alexandria database"}, "ground_state": {"method": "r²SCAN+rVV10", "program": "our DFT code", "energy_above_hull_meV_per_atom": 101, "magnetic_order": "antiferromagnetic"}, "notes_on_the_results": {"notes": ["The remaining notes are on the crystal's structure and ground state.", "The crystal's relaxation began in space group C2/m with 11 atoms in the primitive cell, and didn't keep that symmetry.", "The ground state's band edges weren't searched for again with spin–orbit coupling, so its gap with that may be too wide.", "In r²SCAN+rVV10, a gap as narrow as this crystal's is often half the real one, or less."]}, "run_times": {"this_property": ["Our DFT code, r²SCAN+rVV10 single point with Bader charges (22 atoms, 60 k-points, spin-polarised): 4.9 min on 16 vCPUs (Intel Xeon)."]}}